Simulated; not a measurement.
{"series": "A free film of polar orthorhombic (Pca2₁) ZrO2 with (111) faces, 5 layers of cations thick, at its crystal's own lattice, with n × (NH3 taken up) on each face of the cell", "what_changes": "the number n", "about": "These values are gathered from the members' own records, and the series may have further members that aren't given here. A pair of members is compared in the methods that have both. The methods disagree on it if two put it in opposite orders, each by more than any stated margin, and it's otherwise too close to tell if one is within that margin. Signs are counted likewise. A percentage is null where the mean size is within the margin. Agreement between methods doesn't show that they're right.", "quantities": [{"quantity": "the film's energy over the compound's usual crystal, against free NH3 at 0 K, in meV per cation", "methods_and_checks": ["Single points, in VASP unless another code is named, on r²SCAN+rVV10 structures that the learned potential PET-MAD searched, at 0 K with static nuclei. One-shot HSE06 is HSE06's energy and levels on r²SCAN+rVV10's orbitals, without self-consistency. r²SCAN+rVV10's adsorption energies of water, with no vibrations, against 10 heats measured on oxides' powders: 39% off on average (our mark is 25%), and 10 are too large in size; the changes between them are 59% off (mark 50%), and 26 of 33 go the right way. This missed our marks. r²SCAN+rVV10's adsorption energies of water and ammonia, with no vibrations, against 6 from thermal desorption off single faces of TiO2 and MgO: 24% off on average (our mark is 25%), and 5 are too large in size; the changes between them are 40% off (mark 50%), and 6 of 6 go the right way. This met our marks. r²SCAN+rVV10's surface energies with water, against 7 measured on powders: 62% off on average (our mark is 25%), and 0 are too large in size; the changes between them are 92% off (mark 50%), and 13 of 17 go the right way. This missed our marks. A search with twice the effort, from another seed, found a lower form, by over 0.02 J/m², in 3 of 34 films with an ending or moved ions that keep their phase. The largest gain was 0.09 J/m², or 8% of their mean surface energy. The records give the forms so found, but a film with no such start may have missed as much."], "members": [{"member": "n = 1", "note": "Its faces have over 11 μC/cm² of uncancelled charge.", "r²SCAN+rVV10": 347.2, "r²SCAN": 309.8, "PBEsol": 291.3, "LDA": 309.8, "one-shot HSE06": 304.1}, {"member": "n = 3", "note": "Its faces have over 11 μC/cm² of uncancelled charge. The first empty level of the film lies so near the vacuum's that it may be a state of the vacuum.", "r²SCAN+rVV10": 172.5, "r²SCAN": 172.9, "PBEsol": 143.7, "LDA": 82.7, "one-shot HSE06": 201.1}], "agreement": {"margin": 3.0, "all methods": {"on_each_member's_sign": {"agree": 2, "disagree": 0}, "on_each_pair's_order": {"agree": 1, "disagree": 0}}, "r²SCAN against r²SCAN+rVV10": {"on_each_member's_sign": {"agree": 2, "disagree": 0}, "on_each_pair's_order": {"agree": 1, "disagree": 0}, "mean_difference": -18.5, "mean_absolute_difference_as_percent_of_the_mean_size": 7.3, "mean_absolute_difference_in_changes_between_members_as_percent_of_their_mean_size": 21.6}, "PBEsol against r²SCAN+rVV10": {"on_each_member's_sign": {"agree": 2, "disagree": 0}, "on_each_pair's_order": {"agree": 1, "disagree": 0}, "mean_difference": -42.3, "mean_absolute_difference_as_percent_of_the_mean_size": 16.3, "mean_absolute_difference_in_changes_between_members_as_percent_of_their_mean_size": 15.5}, "LDA against r²SCAN+rVV10": {"on_each_member's_sign": {"agree": 2, "disagree": 0}, "on_each_pair's_order": {"agree": 1, "disagree": 0}, "mean_difference": -63.6, "mean_absolute_difference_as_percent_of_the_mean_size": 24.5, "mean_absolute_difference_in_changes_between_members_as_percent_of_their_mean_size": 30.0}, "one-shot HSE06 against r²SCAN+rVV10": {"on_each_member's_sign": {"agree": 2, "disagree": 0}, "on_each_pair's_order": {"agree": 1, "disagree": 0}, "mean_difference": -7.25, "mean_absolute_difference_as_percent_of_the_mean_size": 13.8, "mean_absolute_difference_in_changes_between_members_as_percent_of_their_mean_size": 41.0}}}, {"quantity": "the film's gap, in eV", "methods_and_checks": ["Single points, in VASP unless another code is named, on r²SCAN+rVV10 structures that the learned potential PET-MAD searched, at 0 K with static nuclei. One-shot HSE06 is HSE06's energy and levels on r²SCAN+rVV10's orbitals, without self-consistency. The crystals' ionisation energies in HSE06, one-shot or self-consistent, against 9 from photoemission on oxides and GaN: 7% off on average (our mark is 10%), and 3 are too large in size; the changes between them are 71% off (mark 50%), and 24 of 27 go the right way. This missed our marks. A search with twice the effort, from another seed, found a lower form, by over 0.02 J/m², in 3 of 34 films with an ending or moved ions that keep their phase. The largest gain was 0.09 J/m², or 8% of their mean surface energy. The records give the forms so found, but a film with no such start may have missed as much. With hydrogen on the faces, the levels depend on which of several nearly tied arrangements is lowest. In 33 of our first 94 watered films with several forms, those within 0.1 eV of each other differed by over 0.5 eV in the vacuum's step, and by up to 1.9 eV, or 30% of an ionisation energy. One-shot gaps are wider than self-consistent ones by 10% in TiO2, 32% in CeO2, and within 5% of them in our other compounds that had both."], "members": [{"member": "n = 1", "note": "Its faces have over 11 μC/cm² of uncancelled charge.", "r²SCAN+rVV10": 2.96, "one-shot HSE06": 4.16}, {"member": "n = 3", "note": "Its faces have over 11 μC/cm² of uncancelled charge. The first empty level of the film lies so near the vacuum's that it may be a state of the vacuum.", "r²SCAN+rVV10": 2.54, "one-shot HSE06": 3.21}], "agreement": {"margin": 0.05, "one-shot HSE06 against r²SCAN+rVV10": {"on_each_member's_sign": {"agree": 2, "disagree": 0}, "on_each_pair's_order": {"agree": 1, "disagree": 0}, "mean_difference": 0.935, "mean_absolute_difference_as_percent_of_the_mean_size": 34.0, "mean_absolute_difference_in_changes_between_members_as_percent_of_their_mean_size": 126.2}}}, {"quantity": "the energy of the change from the bare film, against free NH3 at 0 K, in eV for each (NH3 taken up)", "methods_and_checks": ["Single points, in VASP unless another code is named, on r²SCAN+rVV10 structures that the learned potential PET-MAD searched, at 0 K with static nuclei. One-shot HSE06 is HSE06's energy and levels on r²SCAN+rVV10's orbitals, without self-consistency. r²SCAN+rVV10's adsorption energies of water, with no vibrations, against 10 heats measured on oxides' powders: 39% off on average (our mark is 25%), and 10 are too large in size; the changes between them are 59% off (mark 50%), and 26 of 33 go the right way. This missed our marks. r²SCAN+rVV10's adsorption energies of water and ammonia, with no vibrations, against 6 from thermal desorption off single faces of TiO2 and MgO: 24% off on average (our mark is 25%), and 5 are too large in size; the changes between them are 40% off (mark 50%), and 6 of 6 go the right way. This met our marks. r²SCAN+rVV10's surface energies with water, against 7 measured on powders: 62% off on average (our mark is 25%), and 0 are too large in size; the changes between them are 92% off (mark 50%), and 13 of 17 go the right way. This missed our marks. A search with twice the effort, from another seed, found a lower form, by over 0.02 J/m², in 3 of 34 films with an ending or moved ions that keep their phase. The largest gain was 0.09 J/m², or 8% of their mean surface energy. The records give the forms so found, but a film with no such start may have missed as much."], "members": [{"member": "n = 1", "note": "Its faces have over 11 μC/cm² of uncancelled charge.", "r²SCAN+rVV10": -1.414, "r²SCAN": -1.253, "PBEsol": -1.297, "LDA": -1.684, "one-shot HSE06": -1.14}, {"member": "n = 3", "note": "Its faces have over 11 μC/cm² of uncancelled charge. The first empty level of the film lies so near the vacuum's that it may be a state of the vacuum.", "r²SCAN+rVV10": -1.054, "r²SCAN": -0.874, "PBEsol": -0.925, "LDA": -1.318, "one-shot HSE06": -0.723}], "agreement": {"margin": 0.03, "all methods": {"on_each_member's_sign": {"agree": 2, "disagree": 0}, "on_each_pair's_order": {"agree": 1, "disagree": 0}}, "r²SCAN against r²SCAN+rVV10": {"on_each_member's_sign": {"agree": 2, "disagree": 0}, "on_each_pair's_order": {"agree": 1, "disagree": 0}, "mean_difference": 0.171, "mean_absolute_difference_as_percent_of_the_mean_size": 13.8, "mean_absolute_difference_in_changes_between_members_as_percent_of_their_mean_size": 5.3}, "PBEsol against r²SCAN+rVV10": {"on_each_member's_sign": {"agree": 2, "disagree": 0}, "on_each_pair's_order": {"agree": 1, "disagree": 0}, "mean_difference": 0.123, "mean_absolute_difference_as_percent_of_the_mean_size": 10.0, "mean_absolute_difference_in_changes_between_members_as_percent_of_their_mean_size": 3.3}, "LDA against r²SCAN+rVV10": {"on_each_member's_sign": {"agree": 2, "disagree": 0}, "on_each_pair's_order": {"agree": 1, "disagree": 0}, "mean_difference": -0.267, "mean_absolute_difference_as_percent_of_the_mean_size": 21.6, "mean_absolute_difference_in_changes_between_members_as_percent_of_their_mean_size": 1.7}, "one-shot HSE06 against r²SCAN+rVV10": {"on_each_member's_sign": {"agree": 2, "disagree": 0}, "on_each_pair's_order": {"agree": 1, "disagree": 0}, "mean_difference": 0.303, "mean_absolute_difference_as_percent_of_the_mean_size": 24.5, "mean_absolute_difference_in_changes_between_members_as_percent_of_their_mean_size": 15.8}}}, {"quantity": "the vacuum's level beside the polarisation's negative face, over that beside its positive one, in eV", "methods_and_checks": ["Single points, in VASP unless another code is named, on r²SCAN+rVV10 structures that the learned potential PET-MAD searched, at 0 K with static nuclei. One-shot HSE06 is HSE06's energy and levels on r²SCAN+rVV10's orbitals, without self-consistency. It hasn't been checked against measurements. A search with twice the effort, from another seed, found a lower form, by over 0.02 J/m², in 3 of 34 films with an ending or moved ions that keep their phase. The largest gain was 0.09 J/m², or 8% of their mean surface energy. The records give the forms so found, but a film with no such start may have missed as much. With hydrogen on the faces, the levels depend on which of several nearly tied arrangements is lowest. In 33 of our first 94 watered films with several forms, those within 0.1 eV of each other differed by over 0.5 eV in the vacuum's step, and by up to 1.9 eV, or 30% of an ionisation energy."], "members": [{"member": "n = 1", "note": "Its faces have over 11 μC/cm² of uncancelled charge.", "r²SCAN+rVV10": 1.41, "r²SCAN": 1.43, "PBEsol": 1.28, "LDA": 1.29}, {"member": "n = 3", "note": "Its faces have over 11 μC/cm² of uncancelled charge. The first empty level of the film lies so near the vacuum's that it may be a state of the vacuum.", "r²SCAN+rVV10": 1.31, "r²SCAN": 1.32, "PBEsol": 1.18, "LDA": 1.19}], "agreement": {"margin": 0.05, "all methods": {"on_each_member's_sign": {"agree": 2, "disagree": 0}, "on_each_pair's_order": {"agree": 1, "disagree": 0}}, "r²SCAN against r²SCAN+rVV10": {"on_each_member's_sign": {"agree": 2, "disagree": 0}, "on_each_pair's_order": {"agree": 1, "disagree": 0}, "mean_difference": 0.015, "mean_absolute_difference_as_percent_of_the_mean_size": 1.1, "mean_absolute_difference_in_changes_between_members_as_percent_of_their_mean_size": 10.0}, "PBEsol against r²SCAN+rVV10": {"on_each_member's_sign": {"agree": 2, "disagree": 0}, "on_each_pair's_order": {"agree": 1, "disagree": 0}, "mean_difference": -0.13, "mean_absolute_difference_as_percent_of_the_mean_size": 9.6, "mean_absolute_difference_in_changes_between_members_as_percent_of_their_mean_size": 0.0}, "LDA against r²SCAN+rVV10": {"on_each_member's_sign": {"agree": 2, "disagree": 0}, "on_each_pair's_order": {"agree": 1, "disagree": 0}, "mean_difference": -0.12, "mean_absolute_difference_as_percent_of_the_mean_size": 8.8, "mean_absolute_difference_in_changes_between_members_as_percent_of_their_mean_size": 0.0}}}, {"quantity": "the polar shift in the film's middle, as a percentage of the crystal's", "methods_and_checks": ["Single points, in VASP unless another code is named, on r²SCAN+rVV10 structures that the learned potential PET-MAD searched, at 0 K with static nuclei. One-shot HSE06 is HSE06's energy and levels on r²SCAN+rVV10's orbitals, without self-consistency. It hasn't been checked against measurements. A search with twice the effort, from another seed, found a lower form, by over 0.02 J/m², in 3 of 34 films with an ending or moved ions that keep their phase. The largest gain was 0.09 J/m², or 8% of their mean surface energy. The records give the forms so found, but a film with no such start may have missed as much. With hydrogen on the faces, the levels depend on which of several nearly tied arrangements is lowest. In 33 of our first 94 watered films with several forms, those within 0.1 eV of each other differed by over 0.5 eV in the vacuum's step, and by up to 1.9 eV, or 30% of an ionisation energy."], "members": [{"member": "n = 1", "note": "Its faces have over 11 μC/cm² of uncancelled charge.", "r²SCAN+rVV10": 70.0}, {"member": "n = 3", "note": "Its faces have over 11 μC/cm² of uncancelled charge. The first empty level of the film lies so near the vacuum's that it may be a state of the vacuum.", "r²SCAN+rVV10": 75.0}]}]}